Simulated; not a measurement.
{"formula": "SiSCl", "space_group": "P-1", "property": "electric field gradients and quadrupole couplings", "method": {"name": "r²SCAN+rVV10", "program": "dft", "known_error": "In our tests on 74 crystals, 83 quadrupole couplings of various elements lay typically 10% from the measured ones, and within 25% four times in five, though small ones can be far off."}, "notes": ["The gradients are for atoms at rest. Vzz is the tensor's principal value of largest size. A coupling is the size of eQVzz/h, for the isotope's tabulated quadrupole moment Q (Stone, IAEA, INDC(NDS)-0833, 2021).", "The remaining notes are on the crystal's structure and ground state.", "The gap in r²SCAN+rVV10 is typically 20 to 30% too narrow, by our tests."], "structure": {"cell": {"a": 4.53, "b": 6.275, "c": 6.008, "alpha": 74.28, "beta": 82.98, "gamma": 73.12}, "sites": [["Si", "2i", 0.2337, 0.4405, 0.0913], ["S", "2i", 0.3913, 0.725, 0.11], ["Cl", "2i", 0.1658, 0.2301, 0.4075]], "relaxed_in": "r²SCAN+rVV10", "starting_structure": "a calculated one from the Alexandria database"}, "values": {"sites": {"Si": {"Vzz_1e21_V_per_m2": -3.59, "asymmetry": 0.2}, "S": {"Vzz_1e21_V_per_m2": -12.6, "asymmetry": 0.51, "isotope": "33S", "quadrupole_coupling_size_MHz": 21.1, "highest_NQR_line_MHz": 11.0}, "Cl": {"Vzz_1e21_V_per_m2": 19.1, "asymmetry": 0.05, "Vzz_axis": "towards a neighbouring Si", "isotope": "35Cl", "quadrupole_coupling_size_MHz": 37.7, "highest_NQR_line_MHz": 18.9}}}, "ground_state": {"method": "r²SCAN+rVV10", "program": "dft", "energy_above_hull_meV_per_atom": 45, "magnetic_order": "none"}, "notes_on_the_results": {"notes": ["By Löwdin's projections, Cl's p orbital along the axis of Vzz holds 1.55 electrons, and the two across it 1.90 each on average. These counts move charge from anions to cations, so they compare only between sites with like neighbours, and to about 0.03 electron. In our tests such counts followed large changes of a gradient, but not always those of about 10%."]}, "run_times": {"this_property": ["r²SCAN+rVV10 single point with electric field gradients (6 atoms, 270 k-points): 9 s on 16 vCPUs (Intel Xeon).", "r²SCAN+rVV10 single point (6 atoms, 270 k-points): 10 s on 16 vCPUs (Intel Xeon).", "Together these used 5.1 vCPU-minutes."]}}